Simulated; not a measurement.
{"formula": "Ti5Fe4Pt", "space_group": "P4/mmm", "property": "magnetic ordering temperature, exchange couplings and magnons", "method": {"name": "r²SCAN linear response, with a classical Monte Carlo", "program": "The DFT code and UppASD 6.0.2"}, "notes": ["The spins are turned slightly, with all the electrons free to relax, and the energy is mapped on E = −Σ J e·e over pairs of unit vectors, so a positive J favours parallel spins.", "The Curie–Weiss temperature is much rougher than an ordering temperature, and can have the wrong sign where couplings compete.", "A coupling's neighbours are the number of such pairs that an atom of its first site has, on average.", "An element's sites are numbered as they come in the structure.", "The values leave out spin–orbit coupling.", "The remaining notes are on the crystal's structure and ground state.", "r²SCAN puts the magnetic metals Cr, Fe and Co too low in energy beside many of their compounds, so one that has been made can seem unstable, most of all where that element is among its competing phases.", "r²SCAN can give a metal moments that are too large, or that the real one lacks, and can choose the wrong order."], "caution": "Some of these results are doubtful; see the notes after them.", "values": {"curie_temperature_K": 1050, "mean_field_temperature_K": 1350, "curie_weiss_temperature_K": 1290, "model_keeps_the_order": true, "magnon_bandwidth_meV": 622, "mean_spins_by_hirshfeld_partitioning_μB": {"Fe1": 1.69, "Fe2": 1.58}, "chief_couplings": [{"pair": "Fe1–Fe1", "distance_Å": 3.0, "neighbours": 1, "J_meV": 39.3}, {"pair": "Fe1–Fe1", "distance_Å": 3.03, "neighbours": 4, "J_meV": 39.7}, {"pair": "Fe1–Fe1", "distance_Å": 6.06, "neighbours": 4, "J_meV": 11.2}, {"pair": "Fe1–Fe2", "distance_Å": 3.03, "neighbours": 1, "J_meV": 38.0}, {"pair": "Fe1–Fe2", "distance_Å": 4.29, "neighbours": 4, "J_meV": 4.3}, {"pair": "Fe1–Fe2", "distance_Å": 6.03, "neighbours": 1, "J_meV": 13.7}, {"pair": "Fe2–Fe2", "distance_Å": 3.03, "neighbours": 4, "J_meV": 35.2}, {"pair": "Fe2–Fe2", "distance_Å": 6.11, "neighbours": 1, "J_meV": 7.8}]}, "structure": {"cell": {"a": 3.032, "c": 15.175}, "sites": [["Ti", "1a", 0, 0, 0], ["Ti", "2g", 0, 0, 0.1961], ["Ti", "2g", 0, 0, 0.3889], ["Fe", "2h", 0.5, 0.5, 0.0989], ["Fe", "2h", 0.5, 0.5, 0.2986], ["Pt", "1d", 0.5, 0.5, 0.5]], "relaxed_in": "r²SCAN", "starting_structure": "a calculated one from the Alexandria database"}, "ground_state": {"method": "r²SCAN", "program": "dft", "energy_above_hull_meV_per_atom": 42, "magnetic_order": "ferrimagnetic", "kind_of_order_is_decided_in_this_method": false}, "notes_on_the_results": {"notes": ["In this calculation it is a metal. The moments on Ti1 (1.12 μB), Ti2 (1.01 μB) and Ti3 (0.58 μB) count as induced, and not as spins. Induced moments are by Hirshfeld's partitioning. The spins of Fe1 and Fe2 are given the atoms' own moments, by Hirshfeld's partitioning, since the DFT code's figure for the moment that turns with each is much smaller, or of the other sign. The magnons depend on that choice, and are rough.", "All of one atom's couplings add up to: Fe1 +385, Fe2 +277 meV. The model fades them out between 12 and 24 Å, and each sum is of the faded ones, though the chief couplings are given whole.", "In the model this order is stable against every small turn, so no spiral, canting or other order lies lower.", "The magnons are from linear spin-wave theory without anisotropy, and the stiffness D of ħω = Dq² is 2500 meV Å², the geometric mean of three principal values that run from 1200 to 3600. That is an exchange stiffness A of 16 pJ/m. The stiffness is for the crystal's own net moment, which is 0.34 times the sum of the model's spins. With the two so far apart, neither stiffness is given as a value. The higher magnons would be broadened by the electrons' spin flips.", "The response is on a k-mesh of 648 points, with a smearing of 0.1 eV.", "A metal's distant couplings converge slowly. In our test on 142 metals of up to 16 atoms, by the force theorem, a k-mesh 1.5 times as fine, with the couplings faded out by 36 Å, changed the mean-field temperature by a median 1%. It changed those stiffnesses and magnon speeds that we would give as values by a median 3%, and one in ten by over 14%, and it reversed the order's stability against small turns in 9 of the metals.", "The remaining notes are on the crystal's structure and ground state.", "The magnetic order is undecided, since the lowest states are too close to rank with confidence."]}, "run_times": {"this_property": ["r²SCAN single point (10 atoms, 98 k-points, spin-polarised, light settings): 11 s on 4 vCPUs (AMD EPYC).", "r²SCAN single point with exchange couplings (10 atoms, 648 k-points, spin-polarised): 6.6 min on 8 vCPUs (Intel Xeon).", "UppASD, classical Heisenberg Monte Carlo temperature scan with the model's ground state and spin waves (4 spins and 3,370 couplings per cell, supercells of some thousands of spins): 16 min on 4 vCPUs (Intel Xeon).", "Together these used 2.0 vCPU-hours."]}}